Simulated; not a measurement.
{"formula": "Na", "space_group": "Im-3m", "property": "sound speeds, the Debye temperature, and rough estimates of the thermal conductivity", "method": {"name": "Christoffel's equation for sound, starting from the crystal as relaxed in vdW-DF-cx", "program": "VASP 6.6.1", "run_in": "vdW-DF-cx", "by_quantity": ["Debye temperature, longitudinal speed of sound, transverse speed of sound: vdW-DF-cx, from the elastic constants"], "in_general": "The elastic constants, from strained cells in the ground state's own method, give the speeds and the Debye temperature. Cahill's model gives the conductivity of a glass, and Slack's formula a rough one for the crystal, with no scattering calculated and the anharmonicity guessed from Poisson's ratio. In our test on 51 measured crystals, with r²SCAN's elastic constants, Slack's was typically off by a factor of 2.6, either way. The ground state's own program gives the stresses. Our own scripts fit the elastic constants to them, and apply the published formulas."}, "structure": {"cell": {"a": 4.259}, "sites": [["Na", "2a", 0, 0, 0]], "relaxed_in": "vdW-DF-cx", "starting_structure": "a measured one from the Crystallography Open Database"}, "values": {"longitudinal_sound_speed_of_a_polycrystal_in_km/s": 3.26, "shear_sound_speed_of_a_polycrystal_in_km/s": 1.64, "Debye_mean_of_the_sound_speeds_in_km/s": 1.69, "highest_sound_speed_in_any_direction_in_km/s": 3.88, "lowest_sound_speed_in_any_direction_in_km/s": 0.83, "acoustic_impedance_of_a_polycrystal_in_MRayl": 3.2, "Debye_temperature_from_the_elastic_constants_in_K": 149, "least_lattice_thermal_conductivity_at_300_K_by_Cahill's_model_in_W/(m_K)": 0.31, "lattice_thermal_conductivity_at_300_K_by_Slack's_formula_in_W/(m_K)": null}, "notes_on_the_results": {"notes": ["Sound, from the elastic constants by VASP's vdW-DF-cx: in a polycrystal 3.26 km/s lengthwise and 1.64 in shear, from a bulk modulus of 7.0 GPa, a shear modulus of 2.6 GPa and a density of 0.99 g/cm³. Its acoustic impedance is 3.2 MRayl.", "The three waves' speeds in km/s are 2.83, 2.45 and 2.45 along a. Over all directions they range from 0.83 to 3.88.", "Debye temperature: 149 K, from a mean speed of 1.69 km/s, which is over the single crystal's directions and weights the slowest waves most.", "Cahill's model gives 0.31 W/(m K) at 300 K for the conductivity that its lattice would have as a glass, which is roughly the least that it could have.", "In vdW-DF-cx it is a metal, whose electrons carry and scatter heat, so Slack's estimate is left out."]}, "run_times": {"this_calculation": ["The learned potential PET-OMat, finite-difference Hessian to precondition DFT's relaxation, 2 runs (1 atom): 1 s each on 4 vCPUs (Intel Xeon).", "VASP, vdW-DF-cx relaxation in a fixed cell for the elastic constants, 2 runs (1 atom, 22×22×22 k-mesh, 1 step): 65 to 72 s each on 4 vCPUs (AMD EPYC).", "Together these used 9.3 vCPU-minutes."]}}